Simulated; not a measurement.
{"series": "Guests put into the same voids of amorphous Ta₄₀W₃₅Si₂₅, in which only the guest changes", "guest": "Si", "host": "amorphous Ta₄₀W₃₅Si₂₅", "what": "One extra Si atom, put in turn into each cell's roomiest void and the roomiest that lies 4.5 Å or more from that, and the lowest way that was found out of the place in which it comes to rest. That can be the site of a host atom, which it has pushed away. These are single hops, often uphill or with neighbours moving too, and not a path across the film.", "method": "Plane-wave PAW DFT in our DFT code, in neutral cells at the host's own lattice, with a Gaussian smearing of 0.1 eV and no vibrational terms. r²SCAN relaxed the atoms to about 0.025 eV/Å, and ran climbing-image elastic bands to 0.06, at the one k-point (¼, ¼, ¼) and without the program's default test that a top has only one unstable direction. Its energies are single points with a search for lower electronic states, on a shifted 2×2×2 mesh, with a smooth cutoff centred on 510 eV, and are extrapolated to no smearing. PBEsol and RPBE have the same structures, scaled to the host's volume in that functional, with no relaxation or search of their own, so a very low barrier can come out negative. They start from r²SCAN's state, or for a foreign guest from V to Ni afresh, with a moment on it.", "search": "The learned potential PET-MAD-S 1.6 let the guest fall, up to six times, to any lower state that it found within 2 Å or behind a barrier under 0.3 eV. It then pulled it in up to 16 directions until it rested in a well 2 Å or more away, and relaxed up to six of those paths. r²SCAN ran up to four of the lowest. From r²SCAN's start, another learned potential then made bands to up to 32 points around the guest, and r²SCAN ran up to three of the lowest. Where r²SCAN met a lower start, both searches proposed again from there, for up to six rounds in all. r²SCAN's lowest band from the last start that moves the guest 1.8 Å or more is given, with any that ends in a well preferred.", "definitions": "The solution energy is the cell's with the guest, less the host's and that of an atom of the guest's element. Where the host relaxed to a lower state once the guest was taken out, that state is the reference (host_settled_by_eV). The barrier is the path's top over its start, and the top over the element is the sum of those two. Any settling of the glass along the path counts in its top and end. An element's reference is its crystal, relaxed in each functional: diamond-type Si. A rate is (kT/h) exp(−barrier/kT), with that prefactor assumed, for a guest that is already at the start. It ignores the hop back, and so is no rate of diffusion. Neighbours lie within 0.45 Å of the sum of the two covalent radii. Charges and volumes are Bader's, and are null where the program warned of unstable basins at or beside the guest, and for Be, whose charges proved erratic. Moments are Hirshfeld's, and in a host that is otherwise no magnet a small one on the cell alone may be an artefact. atoms_near lists those within 3.6 Å of the guest, by their x, y and z from it in Å. band is at the one k-point, and gives each image's distance of the guest from its start in Å, and its energy in eV. Of the other bands, an unfinished one was usually stopped as too high, so its top is no saddle, and one to no well ends under 0.05 eV below its top. band's_warnings are the program's own codes. estimated_change_at_a_relaxed_volume_eV comes from the pressures and the bulk modulus, and isn't included in any value.", "lab_check": "This missed its check. It rests on three loose measurements of Cu's activation energy, with a mark of 25% on average. The last probably includes the energy of solution, and our mean top over the element is 58% under it. We found no value that we could use for amorphous Ta–N, Ta–Si–N, Ti–Si–N, W–N or a carbide. In 32 scored cases in metallic glasses the same barrier was on average 53% off, and too low in all. So these single hops' barriers and rates shouldn't be taken for those of long-range diffusion. No solution energy was checked.", "known_errors": "Sites differ, so in nitrides and carbides a case's mean solution energy has a standard error of about 0.24 eV (34% of its typical size), and its mean barrier one of 0.23 eV (18%). In other hosts those are 0.16 eV (26%) and 0.18 eV (16%). A missed path leaves a barrier too high, and a missed site leaves a solution energy too high and usually its barrier too low. A settling of the glass that no run exposed counts as binding, and leaves a solution energy too low. The later rounds of the search lowered the first round's top by over 0.1 eV in 161 of 791 voids. In 5% of hops the motion across the top is chiefly the host's, so the barrier of the guest's own step may differ. In 15 cases, a search twice as hard from another seed moved 90 solution energies by a mean of 0.24 eV (31% of their mean size): 22 down and 14 up by over 0.1 eV, and at worst by 2.0. It moved 88 barriers by a mean of 0.29 eV (22% of their mean size): 22 down and 24 up by over 0.1 eV, and at worst by 2.5. It moved those 15 cases' mean barriers by a mean of 0.16 eV (12% of their mean size). Going from the one k-point to the mesh moved 1309 barriers of voids and vacancies by a mean of 0.05 eV (5% of their mean size), and a 3×3×3 mesh then moved 16 voids' barriers by a mean of 0.02 eV (1% of their mean size). VASP's r²SCAN, on the same structures, differed from 23 barriers by a mean of 0.005 eV (0.5% of their mean size). The test of a top's order left 13 voids' barriers unchanged, 12 of them in metallic glasses. Three more, in trial cells of nitrides, gave no comparison, as the repeat found a lower start. No larger cell was tried.", "the_host": {"cells": "3 periodic cells with no surface, chosen from four or five for a low energy and no strong Bragg peak, though so small a cell can be partly ordered or demixed. Learned potentials quenched them from the melt (NEP89, under 1 GPa, at about 4 and 60 K/ps). The learned PET-MAD-S 1.6 annealed each briefly and kept whichever of 570 or more local disturbances, swaps of unlike atoms among them, lowered it, and r²SCAN relaxed it to about zero stress. Such a glass can still settle further, and a deposited film can be more porous, less pure or crystalline.", "atoms_in_a_cell": {"Si": 25, "Ta": 40, "W": 35}, "in_r²SCAN_without_spin": {"density_g_cm3": 14.7, "one_cell's_rough_bulk_modulus_GPa": 240, "states_at_the_Fermi_level_per_eV_and_atom": 0.52, "mean_Bader_charges_e": {"Si": -0.92, "Ta": 0.78, "W": -0.23}}}, "over_the_voids": {"solution_energy_eV": {"count": 6, "mean": {"r²SCAN": 0.07, "PBEsol": -0.13, "RPBE": 0.1}, "r²SCAN's_range": [-0.44, 0.68], "r²SCAN's_standard_error": 0.17, "methods'_agreement_beyond_0.05_eV": {"on_each_member's_sign": {"agree": 5, "disagree": 1}, "on_each_pair's_order": {"agree": 14, "disagree": 0, "too_close_to_tell": 1}}}, "barrier_eV": {"count": 6, "mean": {"r²SCAN": 1.12, "PBEsol": 1.08, "RPBE": 0.98}, "r²SCAN's_range": [0.58, 1.88], "r²SCAN's_standard_error": 0.18, "methods'_agreement_beyond_0.05_eV": {"on_each_member's_sign": {"agree": 6, "disagree": 0}, "on_each_pair's_order": {"agree": 15, "disagree": 0}}}, "top_over_the_element_eV": {"count": 6, "mean": {"r²SCAN": 1.2, "PBEsol": 0.95, "RPBE": 1.08}, "r²SCAN's_range": [0.42, 1.7], "r²SCAN's_standard_error": 0.23, "methods'_agreement_beyond_0.05_eV": {"on_each_member's_sign": {"agree": 6, "disagree": 0}, "on_each_pair's_order": {"agree": 12, "disagree": 0, "too_close_to_tell": 3}}}}, "voids": [{"cell": 1, "took_the_site_of_a_host_atom": "Si", "solution_energy_eV": {"r²SCAN": -0.44, "PBEsol": -0.52, "RPBE": -0.3}, "barrier_eV": {"r²SCAN": 0.86, "PBEsol": 0.72, "RPBE": 0.76}, "top_over_the_element_eV": {"r²SCAN": 0.42, "PBEsol": 0.2, "RPBE": 0.46}, "end_over_start_eV": {"r²SCAN": 0.38, "PBEsol": 0.31, "RPBE": 0.4}, "log10_of_the_hop's_rate_per_s": {"100 °C": {"r²SCAN": 1.3, "PBEsol": 3.2, "RPBE": 2.6, "spread": 1.9}, "400 °C": {"r²SCAN": 6.7, "PBEsol": 7.8, "RPBE": 7.5, "spread": 1.1}}, "in_r²SCAN": {"start's_distance_from_the_void_Å": 1.4, "at_the_start": {"neighbours": {"Si": {"count": 1, "shortest_Å": 2.39, "mean_Å": 2.39}, "Ta": {"count": 4, "shortest_Å": 2.53, "mean_Å": 2.71}, "W": {"count": 2, "shortest_Å": 2.47, "mean_Å": 2.56}}, "charge_e": -0.53, "volume_Å³": 16.2, "moment_μB": 0.0, "atoms_near": "Si -1.99 -1.29 0.30; W -2.19 1.13 0.12; Ta 1.49 -0.35 -2.01; Ta 2.33 0.44 1.05; W -0.58 1.65 -1.99; Ta -0.54 -0.29 2.66; Si 1.12 2.65 0.14; Ta -1.86 -0.79 -2.18; Si 1.85 -2.62 -0.85; Ta -0.64 -3.28 -0.69; Si -0.51 -2.87 1.88"}, "host_atoms_displaced_over_1_Å_at_the_start": {"Si": 1}, "rise_in_the_cell's_pressure_on_insertion_GPa": 1.85, "estimated_change_at_a_relaxed_volume_eV": {"solution_energy": -0.07, "barrier": 0.02}, "at_the_top": {"neighbours": {"Si": {"count": 2, "shortest_Å": 2.35, "mean_Å": 2.43}, "Ta": {"count": 4, "shortest_Å": 2.52, "mean_Å": 2.6}}, "charge_e": -0.56, "volume_Å³": 16.0, "moment_μB": 0.0, "atoms_near": "Si -2.34 -0.11 -0.08; Ta 1.87 1.59 0.57; Si 1.50 -1.49 -1.37; Ta -1.01 -2.14 -1.05; Ta -0.95 0.87 2.31; Ta 0.98 0.87 -2.32; Si -1.00 -2.01 1.90; Si 2.73 -0.93 0.87; W 1.17 -1.21 2.85; W -2.36 2.30 -0.27; Ta 1.06 -3.13 0.73; Ta -2.24 0.37 -2.58"}, "moving_most_across_the_top": "the guest", "at_the_end": {"neighbours": {"Si": {"count": 3, "shortest_Å": 2.47, "mean_Å": 2.54}, "Ta": {"count": 5, "shortest_Å": 2.55, "mean_Å": 2.67}, "W": {"count": 1, "shortest_Å": 2.56, "mean_Å": 2.56}}, "charge_e": -0.68, "volume_Å³": 14.8, "moment_μB": 0.0}, "jump_Å": 2.02, "neighbours_left_behind": 3, "other_atoms_that_moved_over_1_Å": [], "band": [[0.0, 0.0], [0.2, 0.06], [0.5, 0.16], [0.9, 0.51], [1.3, 0.84], [1.9, 0.51], [2.0, 0.36]], "other_bands'_tops_eV": ["0.84", "0.84", "0.84", "1.90 (unfinished)", "1.78 (unfinished)"], "moved_with_spin": false, "rise_in_the_cell's_pressure_from_start_to_top_GPa": -0.25}}, {"cell": 1, "solution_energy_eV": {"r²SCAN": 0.68, "PBEsol": 0.45, "RPBE": 0.68}, "barrier_eV": {"r²SCAN": 1.02, "PBEsol": 1.03, "RPBE": 0.82}, "top_over_the_element_eV": {"r²SCAN": 1.7, "PBEsol": 1.47, "RPBE": 1.5}, "end_over_start_eV": {"r²SCAN": -1.16, "PBEsol": -1.08, "RPBE": -1.19}, "log10_of_the_hop's_rate_per_s": {"100 °C": {"r²SCAN": -0.8, "PBEsol": -1.0, "RPBE": 1.8, "spread": 2.8}, "400 °C": {"r²SCAN": 5.5, "PBEsol": 5.5, "RPBE": 7.0, "spread": 1.5}}, "in_r²SCAN": {"start's_distance_from_the_void_Å": 0.5, "at_the_start": {"neighbours": {"Si": {"count": 3, "shortest_Å": 2.25, "mean_Å": 2.38}, "Ta": {"count": 4, "shortest_Å": 2.48, "mean_Å": 2.77}, "W": {"count": 4, "shortest_Å": 2.63, "mean_Å": 2.79}}, "charge_e": -0.43, "volume_Å³": 13.4, "moment_μB": 0.0, "atoms_near": "Si 0.20 -1.45 1.71; Si -0.78 -1.38 -1.77; Ta 1.50 1.44 -1.36; Si -0.30 2.47 0.35; W -2.00 0.90 1.46; Ta -1.62 1.20 -1.76; W -2.21 -1.51 0.42; W 0.50 1.12 2.49; Ta 2.66 -0.72 1.04; Ta 0.70 -2.89 -0.35; W 2.06 -1.18 -1.88; Si 2.54 1.89 1.06"}, "host_atoms_displaced_over_1_Å_at_the_start": {}, "rise_in_the_cell's_pressure_on_insertion_GPa": 1.37, "estimated_change_at_a_relaxed_volume_eV": {"solution_energy": -0.04, "barrier": -0.09}, "at_the_top": {"neighbours": {"Si": {"count": 1, "shortest_Å": 2.26, "mean_Å": 2.26}, "Ta": {"count": 3, "shortest_Å": 2.42, "mean_Å": 2.63}, "W": {"count": 2, "shortest_Å": 2.4, "mean_Å": 2.44}}, "charge_e": -0.61, "volume_Å³": 15.2, "moment_μB": 0.0, "atoms_near": "Si -2.16 -0.61 -0.30; W 2.31 -0.62 -0.16; Ta 0.63 2.33 0.13; Ta -0.31 -2.27 0.91; W -0.93 0.66 -2.20; Si -0.87 -0.38 2.67; Ta 1.69 0.03 2.49; Ta -0.77 -2.48 -1.99; Ta -2.50 2.07 -0.49; Ta 2.16 1.22 -2.20"}, "moving_most_across_the_top": "the guest", "at_the_end": {"neighbours": {"Si": {"count": 1, "shortest_Å": 2.52, "mean_Å": 2.52}, "Ta": {"count": 4, "shortest_Å": 2.54, "mean_Å": 2.6}, "W": {"count": 4, "shortest_Å": 2.38, "mean_Å": 2.48}}, "charge_e": -0.87, "volume_Å³": 13.6, "moment_μB": 0.0}, "jump_Å": 3.28, "neighbours_left_behind": 7, "other_atoms_that_moved_over_1_Å": ["W 1.6", "Ta 1.2", "W 1.2"], "band": [[0.0, 0.0], [0.0, 0.16], [0.0, 0.15], [0.0, 0.67], [0.1, 0.5], [0.6, 0.75], [1.2, 0.77], [1.8, 1.08], [2.6, 0.11], [3.2, -1.0], [3.3, -1.1]], "other_bands'_tops_eV": ["1.27", "1.27", "1.27 (unfinished)", "1.52 (unfinished)", "1.83 (unfinished)"], "moved_with_spin": false, "rise_in_the_cell's_pressure_from_start_to_top_GPa": 1.11}}, {"cell": 2, "solution_energy_eV": {"r²SCAN": -0.18, "PBEsol": -0.36, "RPBE": -0.18}, "barrier_eV": {"r²SCAN": 1.88, "PBEsol": 1.74, "RPBE": 1.64}, "top_over_the_element_eV": {"r²SCAN": 1.7, "PBEsol": 1.38, "RPBE": 1.46}, "end_over_start_eV": {"r²SCAN": 1.06, "PBEsol": 1.06, "RPBE": 1.0}, "log10_of_the_hop's_rate_per_s": {"100 °C": {"r²SCAN": -12.5, "PBEsol": -10.6, "RPBE": -9.2, "spread": 3.3}, "400 °C": {"r²SCAN": -0.9, "PBEsol": 0.1, "RPBE": 0.9, "spread": 1.8}}, "in_r²SCAN": {"start's_distance_from_the_void_Å": 0.3, "at_the_start": {"neighbours": {"Si": {"count": 2, "shortest_Å": 2.41, "mean_Å": 2.42}, "Ta": {"count": 4, "shortest_Å": 2.49, "mean_Å": 2.58}, "W": {"count": 2, "shortest_Å": 2.47, "mean_Å": 2.5}}, "charge_e": -0.85, "volume_Å³": 14.6, "moment_μB": 0.0, "atoms_near": "Si -0.72 1.56 -1.70; Si -1.88 -1.20 0.96; W -1.28 1.31 1.65; Ta 1.85 0.51 -1.59; Ta 0.75 -0.82 2.26; W 1.36 1.93 0.94; Ta 0.35 -2.51 -0.51; Ta -1.64 -0.91 -1.96; W 3.24 0.01 0.75; Si 0.65 -1.51 -2.99; Ta -3.04 1.59 -0.54"}, "host_atoms_displaced_over_1_Å_at_the_start": {}, "rise_in_the_cell's_pressure_on_insertion_GPa": 1.62, "estimated_change_at_a_relaxed_volume_eV": {"solution_energy": -0.05, "barrier": -0.06}, "at_the_top": {"neighbours": {"Si": {"count": 1, "shortest_Å": 2.56, "mean_Å": 2.56}, "Ta": {"count": 5, "shortest_Å": 2.45, "mean_Å": 2.73}, "W": {"count": 1, "shortest_Å": 2.45, "mean_Å": 2.45}}, "charge_e": -0.64, "volume_Å³": 16.1, "moment_μB": 0.0, "atoms_near": "W -0.14 1.62 1.83; Ta -0.72 -0.62 -2.25; Si 0.25 1.82 -1.78; Ta 1.64 -0.46 1.99; Ta 1.25 -2.21 -0.66; Si -1.20 -0.65 2.30; Ta -2.03 1.87 -0.57; Ta 2.65 0.74 -1.56; Ta -3.07 -0.92 -0.65; W 2.33 2.31 0.79; W -1.31 -3.15 -0.47; W -3.04 0.91 1.65"}, "moving_most_across_the_top": "the guest", "at_the_end": {"neighbours": {"Si": {"count": 1, "shortest_Å": 2.33, "mean_Å": 2.33}, "Ta": {"count": 6, "shortest_Å": 2.6, "mean_Å": 2.73}, "W": {"count": 3, "shortest_Å": 2.51, "mean_Å": 2.77}}, "charge_e": -0.88, "volume_Å³": 15.8, "moment_μB": 0.0}, "jump_Å": 2.21, "neighbours_left_behind": 3, "other_atoms_that_moved_over_1_Å": ["Si 2.0", "Ta 1.5"], "band": [[0.0, 0.0], [0.3, 0.05], [0.4, 0.31], [0.4, 0.71], [0.4, 1.27], [0.6, 1.75], [1.0, 1.85], [1.6, 1.65], [2.0, 1.3], [2.2, 1.2], [2.2, 1.17]], "other_bands'_tops_eV": ["2.86 (unfinished)", "3.03 (unfinished)", "3.11 (unfinished)"], "moved_with_spin": false, "rise_in_the_cell's_pressure_from_start_to_top_GPa": 0.68}}, {"cell": 2, "solution_energy_eV": {"r²SCAN": 0.4, "PBEsol": 0.18, "RPBE": 0.35}, "barrier_eV": {"r²SCAN": 1.27, "PBEsol": 1.25, "RPBE": 1.14}, "top_over_the_element_eV": {"r²SCAN": 1.67, "PBEsol": 1.42, "RPBE": 1.49}, "end_over_start_eV": {"r²SCAN": -0.35, "PBEsol": -0.25, "RPBE": -0.31}, "log10_of_the_hop's_rate_per_s": {"100 °C": {"r²SCAN": -4.2, "PBEsol": -3.9, "RPBE": -2.5, "spread": 1.7}, "400 °C": {"r²SCAN": 3.7, "PBEsol": 3.8, "RPBE": 4.6, "spread": 0.9}}, "in_r²SCAN": {"start's_distance_from_the_void_Å": 0.6, "at_the_start": {"neighbours": {"Si": {"count": 2, "shortest_Å": 2.39, "mean_Å": 2.49}, "Ta": {"count": 6, "shortest_Å": 2.43, "mean_Å": 2.67}, "W": {"count": 1, "shortest_Å": 2.44, "mean_Å": 2.44}}, "charge_e": -0.99, "volume_Å³": 15.1, "moment_μB": 0.0, "atoms_near": "Si 1.78 -0.93 -1.29; Ta -1.40 1.57 -1.23; W 1.48 1.86 0.58; Ta -0.20 -2.39 0.58; Ta 1.79 -0.55 1.76; Si -2.57 -0.43 -0.04; Ta -1.30 0.49 2.25; Ta -0.69 -1.24 -2.26; Si -0.76 2.87 1.19; Ta 1.22 1.34 -2.65"}, "host_atoms_displaced_over_1_Å_at_the_start": {}, "rise_in_the_cell's_pressure_on_insertion_GPa": 1.79, "estimated_change_at_a_relaxed_volume_eV": {"solution_energy": -0.07, "barrier": -0.07}, "at_the_top": {"neighbours": {"Si": {"count": 1, "shortest_Å": 2.36, "mean_Å": 2.36}, "Ta": {"count": 4, "shortest_Å": 2.41, "mean_Å": 2.68}, "W": {"count": 1, "shortest_Å": 2.34, "mean_Å": 2.34}}, "charge_e": -0.64, "volume_Å³": 15.8, "moment_μB": 0.0, "atoms_near": "W 2.12 0.58 -0.82; Si -1.37 1.88 0.43; Ta -1.91 -0.57 1.36; Ta 1.57 -1.67 0.96; Ta -1.41 0.26 -2.14; Si 1.23 -1.66 -1.98; Si 0.90 -0.28 2.99; Ta -0.63 -3.13 -0.51; Si 0.42 2.31 -2.26; Ta 0.47 2.46 2.23; Si -2.89 -1.55 -1.04"}, "moving_most_across_the_top": "the guest", "at_the_end": {"neighbours": {"Si": {"count": 1, "shortest_Å": 2.53, "mean_Å": 2.53}, "Ta": {"count": 6, "shortest_Å": 2.55, "mean_Å": 2.71}, "W": {"count": 2, "shortest_Å": 2.47, "mean_Å": 2.58}}, "charge_e": -0.98, "volume_Å³": 15.8, "moment_μB": 0.0}, "jump_Å": 2.97, "neighbours_left_behind": 6, "other_atoms_that_moved_over_1_Å": ["Si 2.4", "Ta 1.4"], "band": [[0.0, 0.0], [0.1, 0.36], [0.6, 0.83], [1.5, 1.17], [2.4, 0.52], [2.5, 0.68], [2.5, 0.97], [2.7, 0.83], [2.9, 0.64], [2.9, 0.01], [3.0, -0.35]], "other_bands'_tops_eV": ["1.17", "1.73", "1.38 (unfinished)", "1.38 (unfinished)", "1.40 (unfinished)"], "moved_with_spin": false, "rise_in_the_cell's_pressure_from_start_to_top_GPa": 0.73}}, {"cell": 3, "doubts": ["Some of these results are doubtful; see the notes after them."], "solution_energy_eV": {"r²SCAN": -0.1, "PBEsol": -0.33, "RPBE": -0.1}, "barrier_eV": {"r²SCAN": 1.14, "PBEsol": 1.15, "RPBE": 1.07}, "top_over_the_element_eV": {"r²SCAN": 1.04, "PBEsol": 0.82, "RPBE": 0.96}, "end_over_start_eV": {"r²SCAN": 0.16, "PBEsol": 0.26, "RPBE": 0.17}, "log10_of_the_hop's_rate_per_s": {"100 °C": {"r²SCAN": -2.5, "PBEsol": -2.6, "RPBE": -1.5, "spread": 1.1}, "400 °C": {"r²SCAN": 4.6, "PBEsol": 4.5, "RPBE": 5.2, "spread": 0.7}}, "host_settled_by_eV": {"r²SCAN": 0.33}, "in_r²SCAN": {"start's_distance_from_the_void_Å": 0.7, "at_the_start": {"neighbours": {"Si": {"count": 1, "shortest_Å": 2.36, "mean_Å": 2.36}, "Ta": {"count": 5, "shortest_Å": 2.42, "mean_Å": 2.57}, "W": {"count": 1, "shortest_Å": 2.6, "mean_Å": 2.6}}, "charge_e": -0.95, "volume_Å³": 15.9, "moment_μB": 0.0, "atoms_near": "Si 0.80 2.22 -0.03; Ta 0.02 -1.86 1.55; Ta 0.54 0.74 -2.26; W 2.34 -1.10 -0.25; Ta -2.58 0.32 -0.27; Ta -0.72 1.48 2.11; Ta -0.05 -2.37 -1.29; Si 1.57 0.26 2.21; Si -1.47 2.45 -1.51; Si -2.03 -0.71 2.64; Ta 3.08 1.44 -0.93"}, "host_atoms_displaced_over_1_Å_at_the_start": {}, "rise_in_the_cell's_pressure_on_insertion_GPa": 1.51, "estimated_change_at_a_relaxed_volume_eV": {"solution_energy": -0.07, "barrier": -0.04}, "at_the_top": {"neighbours": {"Si": {"count": 1, "shortest_Å": 2.58, "mean_Å": 2.58}, "Ta": {"count": 6, "shortest_Å": 2.37, "mean_Å": 2.58}}, "charge_e": -0.99, "volume_Å³": 16.6, "moment_μB": 0.0, "atoms_near": "Ta -1.79 1.51 -0.35; Ta 1.52 -0.93 1.60; Ta 1.51 1.20 -1.68; Si -1.05 -0.50 -2.30; Ta -1.56 -1.77 1.09; Ta 1.39 -1.71 -1.39; Si -0.60 0.22 2.72; Ta 0.50 2.33 1.79; Si -0.12 3.38 -1.17"}, "moving_most_across_the_top": "the guest", "at_the_end": {"neighbours": {"Si": {"count": 1, "shortest_Å": 2.29, "mean_Å": 2.29}, "Ta": {"count": 6, "shortest_Å": 2.41, "mean_Å": 2.54}, "W": {"count": 2, "shortest_Å": 2.97, "mean_Å": 3.07}}, "charge_e": -1.2, "volume_Å³": 15.8, "moment_μB": 0.0}, "jump_Å": 2.59, "neighbours_left_behind": 3, "other_atoms_that_moved_over_1_Å": ["Ta 1.3"], "band": [[0.0, 0.0], [0.4, 0.3], [1.1, 0.8], [1.6, 1.06], [2.0, 0.85], [2.4, 0.3], [2.6, 0.15]], "other_bands'_tops_eV": ["1.06", "1.06", "1.06"], "moved_with_spin": false, "rise_in_the_cell's_pressure_from_start_to_top_GPa": 0.49}, "notes_on_the_results": {"doubts": ["The host settled by 0.3 eV around this guest, so its cell is no longer quite the one that other guests met."]}}, {"cell": 3, "solution_energy_eV": {"r²SCAN": 0.08, "PBEsol": -0.19, "RPBE": 0.15}, "barrier_eV": {"r²SCAN": 0.58, "PBEsol": 0.61, "RPBE": 0.47}, "top_over_the_element_eV": {"r²SCAN": 0.66, "PBEsol": 0.42, "RPBE": 0.61}, "end_over_start_eV": {"r²SCAN": 0.08, "PBEsol": 0.21, "RPBE": 0.13}, "log10_of_the_hop's_rate_per_s": {"100 °C": {"r²SCAN": 5.0, "PBEsol": 4.6, "RPBE": 6.6, "spread": 2.0}, "400 °C": {"r²SCAN": 8.8, "PBEsol": 8.6, "RPBE": 9.6, "spread": 1.0}}, "in_r²SCAN": {"start's_distance_from_the_void_Å": 0.8, "at_the_start": {"neighbours": {"Si": {"count": 1, "shortest_Å": 2.45, "mean_Å": 2.45}, "Ta": {"count": 4, "shortest_Å": 2.44, "mean_Å": 2.69}, "W": {"count": 3, "shortest_Å": 2.5, "mean_Å": 2.61}}, "charge_e": -0.68, "volume_Å³": 14.4, "moment_μB": 0.0, "atoms_near": "Ta -0.23 1.25 -2.08; Si 1.07 -1.07 -1.93; W -1.12 2.03 0.93; Ta -1.41 -1.03 1.79; Ta 1.35 -2.17 0.48; W 2.37 0.89 -0.83; W -1.52 -1.45 -1.65; Si 1.30 1.65 1.69; Si 1.01 -0.71 2.50; Ta -3.12 0.61 -0.29"}, "host_atoms_displaced_over_1_Å_at_the_start": {"Si": 1}, "rise_in_the_cell's_pressure_on_insertion_GPa": 1.37, "estimated_change_at_a_relaxed_volume_eV": {"solution_energy": -0.04, "barrier": -0.04}, "at_the_top": {"neighbours": {"Si": {"count": 1, "shortest_Å": 2.24, "mean_Å": 2.24}, "Ta": {"count": 4, "shortest_Å": 2.49, "mean_Å": 2.6}, "W": {"count": 2, "shortest_Å": 2.46, "mean_Å": 2.81}}, "charge_e": -0.77, "volume_Å³": 15.4, "moment_μB": 0.0, "atoms_near": "Si 1.29 0.14 -1.82; W -2.01 0.12 -1.42; Ta -1.44 0.56 1.95; Ta 1.88 -1.36 0.99; Ta -1.27 -2.27 0.23; Si 0.62 2.47 1.00; Ta -0.30 2.29 -1.53; Si 1.15 0.70 2.59; W 1.30 -2.52 -1.40; W -1.00 -1.97 -2.61; W 2.48 2.23 -0.79; Si -3.43 -0.59 0.41"}, "moving_most_across_the_top": "the guest", "at_the_end": {"neighbours": {"Si": {"count": 1, "shortest_Å": 2.51, "mean_Å": 2.51}, "Ta": {"count": 5, "shortest_Å": 2.43, "mean_Å": 2.69}, "W": {"count": 3, "shortest_Å": 2.61, "mean_Å": 2.74}}, "charge_e": -0.91, "volume_Å³": 16.3, "moment_μB": 0.0}, "jump_Å": 2.56, "neighbours_left_behind": 4, "other_atoms_that_moved_over_1_Å": ["Si 1.3"], "band": [[0.0, 0.0], [0.1, -0.05], [0.5, 0.51], [1.3, 0.59], [1.9, 0.35], [2.1, 0.49], [2.6, 0.07]], "band's_warnings": ["neb_end_point"], "other_bands'_tops_eV": ["0.93", "0.90 (unfinished)", "1.18 (unfinished)", "1.72 (unfinished)"], "moved_with_spin": false, "rise_in_the_cell's_pressure_from_start_to_top_GPa": 0.54}}], "run_times": ["a search for paths on the learned potential PET-MAD-S 1.6 (101 atoms): 2,197 s on 16 vCPUs (AMD EPYC).", "r²SCAN relaxations and elastic bands in our DFT code, for a guest in a void, 14 runs (101 atoms): 32 to 110 s each on one H100.", "searches for saddles and their ends with a learned potential, and not DFT, 7 runs (101 atoms): 63 to 164 s each on one shared H100.", "a search for paths on the learned potential PET-MAD-S 1.6 (101 atoms): 1,641 s on 4 vCPUs (AMD EPYC).", "searches for lower electronic states, and single points in r²SCAN, PBEsol and RPBE, in our DFT code, 8 runs (100 to 101 atoms): 45 to 127 s each on one H100.", "r²SCAN relaxation of an element's crystal in our DFT code (2 atoms): 6 s on 8 vCPUs (AMD EPYC).", "PBEsol relaxation of an element's crystal in our DFT code (2 atoms): 5 s on 8 vCPUs (AMD EPYC).", "RPBE relaxation of an element's crystal in our DFT code (2 atoms): 6 s on 8 vCPUs (AMD EPYC).", "searches for lower electronic states, and single points in r²SCAN, PBEsol and RPBE, in our DFT code, 2 runs (100 atoms): 38 to 43 s each on one H200."]}